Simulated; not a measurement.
{"formula": "NaLiSnSe2", "space_group": "C2/m", "property": "relaxed structure and formation energy", "method": {"name": "r²SCAN+rVV10", "program": "dft", "known_error": "On layered crystals in our tests, it missed measured formation enthalpies by 0.08 eV per atom and volumes by 1.9% on average. Its competing phases and elements may have used any of our builds. Put on one zero, their energies agreed within 0.13 meV per atom in nine of ten, but about one magnetic run in fifty ended in another state."}, "notes": ["A learned potential took the relaxation's first steps, and DFT finished it. No distortion of lower symmetry was looked for, except any that an order of spins or orbitals brings, so the crystal may be unstable against one.", "The values with spin–orbit coupling rest on a further run, with no atom moved. All the others leave it out.", "The hull is built from a list of measured and predicted phases of these elements, in the same method. Most of those were relaxed by a learned potential and then loosely by DFT, which in a few left the potential's cell as it was.", "A label such as Se1 counts that element's sites, in the structure's order.", "The formation energy is relative to bcc Na, bcc Li, grey Sn and trigonal Se.", "Our list of phases has no other structure of this formula, so none was compared.", "The gap in r²SCAN+rVV10 is typically 20 to 30% too narrow, by our tests."], "structure": {"cell": {"a": 15.274, "b": 4.082, "c": 8.294, "beta": 99.34}, "sites": [["Na", "4i", 0.18, 0, 0.2837], ["Li", "4i", 0.198, 0, 0.9181], ["Sn", "4i", 0.4492, 0, 0.2881], ["Se", "4i", 0.154, 0, 0.6162], ["Se", "4i", 0.3665, 0, 0.9755]], "relaxed_in": "r²SCAN+rVV10", "before_relaxation": {"source": "a calculated one from the Alexandria database", "space_group": "C2/m", "cell": {"a": 15.756, "b": 4.174, "c": 8.326, "beta": 98.95}, "sites": [["Na", "4i", 0.188, 0, 0.288], ["Li", "4i", 0.1975, 0, 0.9198], ["Sn", "4i", 0.4477, 0, 0.2814], ["Se", "4i", 0.1513, 0, 0.6164], ["Se", "4i", 0.3631, 0, 0.9689]]}}, "values": {"formation_energy_eV_per_atom": -0.943, "energy_above_hull_meV_per_atom": 67, "cohesive_energy_eV_per_atom": 3.27, "band_gap_eV": 1.52, "gap_is_direct": false, "least_direct_gap_eV": 1.53, "density_g_per_cm3": 3.99, "volume_Å3_per_atom": 25.52, "magnetic_order": "none", "formation_energy_with_spin_orbit_eV_per_atom": -0.939, "band_gap_with_spin_orbit_eV": 1.49, "least_direct_gap_with_spin_orbit_eV": 1.49, "dimensions_of_bonding": 2, "is_polar": false, "nearest_neighbours_Å": {"Li–Se": 2.49, "Sn–Se": 2.69, "Na–Se": 2.85}, "neighbours": {"Na": "5 Se (1 at 2.85, 2 at 2.97 and 2 at 3.26 Å) and 1 Li at 3.09 Å", "Li": "4 Se (3 at 2.49 and 1 at 2.54 Å) [LiSe₄ tetrahedron]", "Sn": "3 Se (1 at 2.69 and 2 at 2.77 Å) [SnSe₃ trigonal pyramid]", "Se1": "1 Li at 2.49 Å, 2 Sn at 2.77 Å and 3 Na (1 at 2.85 and 2 at 3.26 Å)", "Se2": "3 Li (2 at 2.49 and 1 at 2.54 Å), 1 Sn at 2.69 Å and 2 Na at 2.97 Å"}, "shortest_distances_of_other_pairs_Å": {"Li–Li": 2.8, "Li–Sn": 3.3, "Sn–Sn": 3.6}, "lowest_mixture_of_other_formulas": [{"formula": "Na4SnSe4", "space_group": "P-42_1c", "share_of_atoms": 0.45, "formation_energy_eV_per_atom": -1.085, "structure_is_from": "the Materials Project"}, {"formula": "Li2Se", "space_group": "Fm-3m", "share_of_atoms": 0.3, "formation_energy_eV_per_atom": -1.42, "structure_is_from": "the Materials Project"}, {"formula": "SnSe", "space_group": "Pnma", "share_of_atoms": 0.2, "formation_energy_eV_per_atom": -0.478, "structure_is_from": "the Materials Project"}, {"formula": "Sn", "share_of_atoms": 0.05}], "energy_above_that_mixture_meV_per_atom": 67}, "notes_on_the_results": {"notes": ["Through its 5 Se, Na shares edges with 4 Na, 3 Li and 1 Sn, and corners with 3 Li and 6 Sn. Through its 4 Se, Li shares edges with 3 Na, 2 Li and 2 Sn, and corners with 3 Na, 2 Li (Li–Se–Li 110°) and 1 Sn. Through its 3 Se, Sn shares edges with 1 Na and 2 Li, and corners with 6 Na, 1 Li and 2 Sn (Sn–Se–Sn 95°).", "The strongest bonds, judged by their lengths, form layers, and the shortest contact between those is Sn–Sn at 3.60 Å.", "No moments survive from a start with parallel spins.", "The band gap is indirect, from a point near k = (0.93, 0.08, −0.05) to the zone-boundary point k = (1, 0, 0). At their nearest, the two edges' k-points lie 0.13 Å⁻¹ apart. The least direct gap lies at the zone-boundary point k = (1, 0, 0). Here k is in the reciprocal axes of the conventional cell."]}, "run_times": {"relaxation_and_ground_state": ["The learned potential PET-MAD, first guess at the structure, which DFT may not use (10 atoms): 7 s on 4 vCPUs (AMD EPYC).", "r²SCAN+rVV10 single point, 2 runs (10 atoms): 10 s (24 k-points) and 14 s (36 k-points, spin-polarised) on 4 vCPUs (Intel Xeon).", "r²SCAN+rVV10 relaxation, 2 runs (10 atoms): 9 s (36 k-points, 8 steps) and 15 s (162 k-points, 2 steps) on 16 vCPUs.", "r²SCAN+rVV10 single point with band energies (10 atoms, 36 k-points, bands at 87 k-points): 7 s on 16 vCPUs (Intel Xeon).", "r²SCAN+rVV10 single point with band energies, 3 runs (10 atoms, 36 k-points): from 12 s to 15 s (both of those: bands at 15 k-points) on 4 vCPUs (Intel Xeon), summing to 42 s.", "r²SCAN+rVV10+SOC single point with band energies (10 atoms, 24 k-points, bands at 12 k-points): 8 s on 16 vCPUs (Intel Xeon).", "Together these used 15 vCPU-minutes."]}}